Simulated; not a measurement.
{"formula": "TlTcH2Br8", "space_group": "C2/m", "property": "magnetic ordering temperature, exchange couplings and magnons", "method": {"name": "r²SCAN+rVV10 fit to collinear orders' energies, with a classical Monte Carlo", "program": "The DFT code and UppASD 6.0.2", "known_error": "On insulators in our tests, it came within a quarter of the measured ordering temperature for 8 of 17, and was mostly too high."}, "notes": ["The couplings are from the energies of collinear orders, with the relaxed crystal held. 10 runs were made, in cells of up to 24 atoms. The k-meshes have 30 to 36 points.", "The Curie–Weiss temperature is much rougher than an ordering temperature, and can have the wrong sign where couplings compete.", "With the same couplings, quantum spins S would have mean-field and Curie–Weiss temperatures (S + 1)/S times as large as these classical ones.", "The values leave out spin–orbit coupling.", "The remaining notes are on the crystal's structure and ground state.", "Without a U, the gap in r²SCAN+rVV10 of a compound with moments on an open d shell can be several times too narrow.", "r²SCAN+rVV10 can choose the wrong magnetic order, or give one to a crystal that really has none."], "caution": "Some of these results are doubtful; see the notes after them.", "structure": {"cell": {"a": 10.541, "b": 7.883, "c": 7.901, "beta": 92.98}, "sites": [["Tl", "2a", 0, 0, 0], ["Tc", "2c", 0, 0, 0.5], ["H", "4i", 0.2679, 0, 0.7872], ["Br", "4i", 0.2384, 0, 0.5217], ["Br", "4i", 0.2898, 0, 0.9766], ["Br", "8j", 0.0023, 0.2267, 0.2782]], "relaxed_in": "r²SCAN+rVV10", "starting_structure": "a calculated one from the Alexandria database"}, "values": {"neel_temperature_K": null}, "ground_state": {"method": "r²SCAN+rVV10", "program": "dft", "energy_above_hull_meV_per_atom": 25, "magnetic_order": "antiferromagnetic"}, "notes_on_the_results": {"notes": ["The fit is too poor for any of the figures below to be given as a value. Such a misfit comes from couplings of more than two spins, from orbitals that are filled differently in different orders, or from longer couplings than could be fitted.", "They are fitted to E = −Σ J e·e over pairs of unit vectors, so a positive J favours parallel spins. There are 3 couplings, out to 7.9 Å, which take in those of longer bonds. Of the couplings, 2 are too small to tell from none, and taken as none. The fit misses the energies by 5.1 meV per spin, where those energies span 59 meV per spin. The spins are Tc 2.1 μB, by the orders' net moments.", "The chief couplings in meV, each with the first atom's number of such neighbours and how their spins lie: Tc–Tc −25.3 (2 at 7.90 Å, opposed).", "All of one atom's couplings add up to: Tc +50.6 meV. In such a sum each counts as positive where it favours this order. In the model, parallel spins lie 51 meV per spin above this order, with the structure held.", "In the model this order is stable against every small turn, so no spiral, canting or other order lies lower.", "In a classical Monte Carlo (UppASD) it orders at 6.4 K, against 196 K in mean field. Its couplings of over a twentieth of the strongest join the spins only into chains. The Monte Carlo's figure then rests on what little holds the order together, and on the shape of the sample that was simulated, so it isn't given as a value. Whether and where the real crystal orders would also depend on quantum fluctuations and on the anisotropy, which is left out. The Curie–Weiss temperature is −196 K for these classical spins.", "Magnons, by UppASD's linear spin-wave theory without anisotropy: their band is 49 meV wide, and long waves travel at 58 km/s in the fastest direction. The long waves' speed in the slowest direction couldn't be settled.", "The remaining notes are on the crystal's structure and ground state.", "The crystal's relaxation began in space group P-1 with 12 atoms in the primitive cell, and ended within 0.03 Å of the higher symmetry of space group C2/m."]}, "run_times": {"this_property": ["r²SCAN+rVV10 single point, 10 runs (24 atoms, spin-polarised): from 13 s to 31 s (both of those: 36 k-points) on 16 vCPUs, summing to 3.2 min.", "UppASD, classical Heisenberg Monte Carlo temperature scan with the model's ground state and spin waves (2 spins and 2 couplings per cell, supercells of some thousands of spins): 17 s on 16 vCPUs (Intel Xeon).", "Together these used 56 vCPU-minutes."]}}